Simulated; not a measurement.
{"formula": "SrTiGeO5", "space_group": "P2_1/c", "property": "large polarons", "method": {"name": "r²SCAN, by Fröhlich's model and Feynman's solution of it, from the band masses, the Born charges and the vibrations at Γ", "program": "dft", "known_error": "In our tests on six simple semiconductors and halides, the electrons' coupling lay within 20% of the value that follows from measurements in five (listed by Devreese, arXiv:cond-mat/0004497) and was half of it in CuCl (whose measured phonon we took from memory), and holes, edges of d or f bands and compounds of Pb, Bi or Po weren't tested."}, "notes": ["Masses are in electron masses, at the polar phonons' energy from each band edge, and α is the Fröhlich coupling. The model leaves out short-range forces, which can trap a carrier whatever its α.", "Here k is in the reciprocal vectors of the cell that is given.", "The remaining notes are on the crystal's structure and ground state.", "In a wide-gap oxide of Ti, V, Nb, Ta, Mo or W, the gap in r²SCAN is typically 0 to 15% below the measured edge of absorption, by our tests."], "structure": {"cell": {"a": 6.801, "b": 9.08, "c": 7.228, "beta": 113.48}, "sites": [["Sr", "4e", 0.2529, 0.0792, 0.2453], ["Ti", "4e", 0.2491, 0.7476, 0.988], ["Ge", "4e", 0.2489, 0.0635, 0.7482], ["O", "4e", 0.0546, 0.1842, 0.5843], ["O", "4e", 0.1499, 0.5457, 0.393], ["O", "4e", 0.2516, 0.6911, 0.7504], ["O", "4e", 0.3461, 0.5439, 0.1008], ["O", "4e", 0.4438, 0.1819, 0.9162]], "relaxed_in": "r²SCAN", "starting_structure": "a calculated one from the Materials Project"}, "values": {"electron_frohlich_coupling": 3.32, "electron_polaron_binding_meV": 265, "electron_polaron_mass_m_e": 3.8, "hole_frohlich_coupling": 5.49, "hole_polaron_binding_meV": 459, "hole_polaron_mass_m_e": null, "mean_longitudinal_polar_phonon_meV": 77}, "ground_state": {"method": "r²SCAN", "program": "dft", "energy_above_hull_meV_per_atom": 0, "magnetic_order": "none"}, "notes_on_the_results": {"notes": ["ε∞ is 4.21 and ε₀ is 25.5, and 1/ε∞ − 1/ε₀, as a mean over directions, is 0.196. The longitudinal polar modes that screen most lie between 46 and 104 meV.", "Electrons, at Γ: the conductivity mass is 1.7, and α uses ⟨√m⟩² = 1.5. Summed over the polar modes, α is 3.32, and with a mean phonon of 76 meV the length √(ħ/2mω) is 5.7 Å. The polaron is bound by 265 meV, and its mass is 3.8. By direction and band, the masses run from about 0.90 to 2.8 or more, so one mass stands for them only roughly. So heavy a carrier, with so short a length, may really be a small polaron, which this model doesn't describe.", "Holes, at a point near k = (0.36, 0.03, −0.25): the conductivity mass is 4.2, and α uses ⟨√m⟩² = 4.3. Summed over the polar modes, α is 5.49, and with a mean phonon of 77 meV the length √(ħ/2mω) is 3.4 Å. The polaron is bound by 459 meV, and its mass is 30. With the band's anisotropy, the coupling adds to the polaron's mass, to first order, as α = 6.99 would in a round band. By direction and band, the masses run from about 1.6 to 11 or more, so one mass stands for them only roughly. The polaron's mass counts as no value, since at so strong a coupling it rises steeply with any error in α, and the carrier may trap itself.", "Each band within 0.12 eV of an edge is calculated out to 0.4 Å⁻¹ from it, and interpolated smoothly between the calculated directions. The conductivity mass is from the carriers' mean squared speed in those bands, by Boltzmann's weights. Their kT is set to two fifths of the phonons' energy, so that a parabolic band's current would be carried at that energy.", "For the coupling and the range of masses, a band is taken as a parabola in each direction, which understates α and the polaron's mass where it flattens further out. Where it doesn't reach the phonons' energy, the parabola is fitted where it comes nearest to that, and is rough. In the coupling, a split-off band counts by its Boltzmann factor at 300 K, or is left out if it's over 0.04 eV away and flat in some direction. A polaron's mass is the conductivity mass times the factor that Feynman's whole solution gives for the ellipsoid that best fits its band."]}, "run_times": {"this_property": ["r²SCAN DFPT Γ-point phonons, permittivity and Born charges with their ground state (32 atoms, 24 k-points, further k-points of its own for the field's response): 2.0 min on 16 vCPUs (AMD EPYC).", "r²SCAN single point with band energies, 2 runs (32 atoms, 24 k-points): 26 s (bands at 105 k-points) and 61 s (bands at 393 k-points) on 16 vCPUs (AMD EPYC).", "r²SCAN single point with band energies (32 atoms, 24 k-points, bands at 1 k-point): 21 s on 4 vCPUs (AMD EPYC).", "Together these used 57 vCPU-minutes."]}}